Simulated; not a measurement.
{"formula": "MnSn2", "space_group": "P4/mbm", "property": "relaxed structure and ground state", "method": {"name": "LAK", "program": "VASP 6.6.1", "in_general": "The crystal is relaxed with density functional theory in VASP, a plane-wave PAW code, using LAK, a meta-GGA functional, with spin. DFT starts from a learned potential's guess (PET-MAD or PET-OMat) where that lies near the starting structure, and from the starting structure too where the guess goes far. A few collinear magnetic orders are tried wherever a moment survives, and the relaxation keeps the starting symmetry unless such an order lowers it. All this is at 0 K, for perfectly ordered crystals, without zero-point energy, spin–orbit coupling, a Hubbard U or long-range dispersion forces. VASP gives the energies, forces and stresses, and our own optimiser moves the atoms and the cell, with the stress corrected for the finite cutoff."}, "structure": {"cell": {"a": 6.891, "c": 6.164}, "sites": [["Mn", "4e", 0, 0, 0.2378], ["Sn", "4g", 0.1568, 0.6568, 0], ["Sn", "4h", 0.2571, 0.7571, 0.5]], "relaxed_in": "LAK", "starting_structure": "a measured one from the Crystallography Open Database", "before_relaxation": {"space_group": "I4/mcm", "cell": {"a": 6.644, "c": 5.421}, "sites": [["Mn", "4a", 0, 0, 0.25], ["Sn", "8h", 0.1614, 0.6614, 0]]}}, "values": {"volume_Å3_per_atom": 24.39, "density_g_per_cm3": 6.63, "formation_energy_eV_per_atom": 0.132, "band_gap_eV": 0.0, "magnetic_order": "antiferromagnetic", "net_spin_moment_μB_per_formula_unit": 0.0, "largest_atomic_spin_moment_μB": 4.04}, "measured": ["The calculation began from the structure of COD 2207460 (Dong and DiSalvo, Acta Crystallographica E, 2005, doi:10.1107/S1600536805038092)."], "notes_on_the_results": {"notes": ["Relaxed MnSn₂: space group P4/mbm, 12 atoms in the primitive cell, 24.39 Å³ per atom, 6.63 g/cm³", "The crystal began in space group I4/mcm with 6 atoms in the primitive cell, and lost some of that symmetry.", "Neighbours: Mn has 8 Sn (4 at 2.92 and 4 at 2.98 Å) and 2 Mn at 2.93 and 3.23 Å. Sn1 has 4 Mn at 2.98 Å and 3 Sn (1 at 3.06 and 2 at 3.23 Å). Sn2 has 4 Mn at 2.92 Å and 6 Sn (2 at 3.23 and 4 at 3.45 Å).", "Formation energy: 0.132 eV per atom, from antiferromagnetic δ-Mn (space group Im-3m, not its usual form) and grey Sn (space group Fd-3m).", "Magnetism: antiferromagnetic, with no net moment. Spins are opposed in all of the Mn–Mn pairs at 2.93 Å and in all at 3.23 Å. The spins form alternating (101) layers, 2.3 Å apart. The moments within atomic spheres, whose radii are about 0.4 of each atom's shortest bond and so grow with it, are Mn ±4.04 μB.", "This is the lowest state found from 21 collinear starts. On one structure from earlier in the search, far from the final one, rougher runs with fewer k-points give the states these energies in meV per Mn, by the share of Mn–Mn pairs that are opposed: this order (all at 3.00 Å and all at 4.93 Å), −116; half at 3.00 Å and all at 4.93 Å, −36; parallel, 0; none at 3.00 Å and half at 4.93 Å, +29. With each relaxed and with the full k-points, this state lies 79 meV per Mn below parallel spins. The list leaves out further states, from +48 up.", "Parallel spins gain 43 meV per Mn by a distortion that changes the crystal's symmetry, to which an opposed order led, and the comparison allows for that.", "Band gap (LAK): none, so it is a metal. The density of states at the Fermi level, averaged over about 0.1 eV, is 0.35 per eV per atom."]}, "run_times": {"this_calculation": ["VASP, LAK single point, 18 runs (spin-polarised, light settings): from 90 s (6 atoms, 45 k-points) to 22 min (12 atoms, 96 k-points) on 4 vCPUs, summing to 3.2 h.", "VASP, LAK single point, 19 runs (spin-polarised): from 4.1 min (6 atoms, 7×7×7 k-mesh) to 62 min (24 atoms, 96 k-points) on 16 vCPUs, summing to 7.2 h.", "The learned potential PET-OMat, finite-difference Hessian to precondition DFT's relaxation, 13 runs: from 7 s (6 atoms) to 12 s (24 atoms) on 4 vCPUs, summing to 2.0 min.", "VASP, LAK relaxation, 10 runs (spin-polarised): from 8.6 min (6 atoms, 144 k-points, 4 steps) to 4.2 h (24 atoms, 36 k-points, 14 steps) on 16 vCPUs, summing to 9.0 h.", "VASP, LAK relaxation, 3 runs (24 atoms, 96 k-points, spin-polarised): from 91 min (6 steps) to 2.3 h (8 steps) on 32 vCPUs, summing to 5.6 h.", "VASP, LAK single point with band energies (12 atoms, 160 k-points, bands at 61 k-points, spin-polarised): 23 min on 16 vCPUs (AMD EPYC).", "Together these used 459 vCPU-hours."]}}